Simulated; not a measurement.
{"material": "amorphous Y₀.₆B₀.₄O₁.₂₉N₀.₁₄ on 4H-SiC", "family": "amorphous insulators on GaN and silicon carbide", "design": {"channel": "4H-SiC", "host": "Y", "guest": "B", "share": 0.4, "nitrogen": 0.1}, "what": "one periodic stack of amorphous Y₀.₆B₀.₄O₁.₂₉N₀.₁₄ and 4H-SiC(0001), with two interfaces", "formula": "Y26B17C120H24N7O66Si120", "method": "Quenched from the melt with the learned potential PET-MAD, and partly relaxed in r²SCAN with the channel's inner planes held. The barriers use this stack's line-up, HSE06 edges for the channel, and dielectric-dependent PBE0 edges for the vibrating glass. The channel is two mirrored halves, whose backs are capped with hydrogen and face each other across a gap.", "check_against_measurements": {"summary": "Barriers for holes were compared with 18 photoemission values from three groups, mostly of simple oxides on GaN. A change of insulator within one group's values was 0.63 eV off, against 1.03 eV for predicting no change, but among the metal oxides alone it was hardly better than predicting no change. Barriers for electrons failed the same check (1.6 eV off, no better than no change), and oxynitrides, the interface's own dipole and the other properties are unchecked.", "properties": {"barrier for holes": {"bar": "missed, with an error in a change of 0.63 eV, where 0.5 was allowed and predicting no change gives 1.03", "least_change_taken_as_resolved": "0.65 eV"}}, "failed": {"barrier for electrons": "an error in a change of 1.63 eV, against a bar of 0.50 and 1.60 for predicting no change"}}, "known_limit": "Against 12 measured cases on GaN and SiC, ten of this method's conduction edges were within about 0.8 eV, as often high as low. MgO's was about 3 eV too low, and that of an oxide of Al and Ti 1.5 eV too high. So a change in the barrier for electrons between insulators was no better than predicting none.", "caveats": ["By our own rule, a cell is partly crystallised if its cations' strongest Bragg peak is over half a perfect crystal's. Glassy ones have 0.15 to 0.4 of it, and some lie between.", "The hybrid's gaps of these glasses can miss those of real films by about 2 eV either way. Silica's is 9.9 eV against a measured 8.9 (Afanas'ev and Stesmans, 2000), and MgO's barriers on GaN are 2.3 eV for holes and 0.1 for electrons, against a measured 1.2 and 2.8 (Supardan and colleagues, 2019)."], "quench_ps": 13.8, "partly_crystallised": false, "strongest_bragg_peak_of_the_cations": 0.16, "barriers_ev": {"electrons": 0.534, "holes": 2.332}, "r2scan_gap_at_one_k_point_ev": 2.85, "largest_force_left_ev_angstrom": 0.125, "structure_from_learned_potential": {"lattice_angstrom": [[9.228, 5.328, 0.0], [-9.228, 5.328, 0.0], [0.0, 0.0, 44.97]], "sites_fractional": [["Si", 0.0039, 0.506, 0.6116], ["Si", 0.1662, 0.8378, 0.6088], ["Si", 0.0048, 0.0054, 0.6105], ["Si", 0.1719, 0.3359, 0.6111], ["Si", 0.3364, 0.6642, 0.6085], ["Si", 0.3418, 0.176, 0.6056], ["Si", 0.5026, 0.5013, 0.6064], ["Si", 0.6664, 0.8343, 0.6106], ["Si", 0.4928, 0.9956, 0.6109], ["Si", 0.6641, 0.3381, 0.6099], ["Si", 0.8333, 0.6731, 0.61], ["Si", 0.83, 0.1661, 0.6118], ["C", 0.169, 0.6698, 0.5962], ["C", 0.3331, 0.0027, 0.595], ["C", 0.1698, 0.1705, 0.5953], ["C", 0.3339, 0.4987, 0.5945], ["C", 0.4999, 0.8343, 0.5955], ["C", 0.5057, 0.3385, 0.5925], ["C", 0.6675, 0.67, 0.595], ["C", 0.8354, 0.003, 0.5967], ["C", 0.6634, 0.1674, 0.5978], ["C", 0.835, 0.5027, 0.597], ["C", 0.0004, 0.8374, 0.5956], ["C", 0.0009, 0.3353, 0.5981], ["Si", 0.1667, 0.667, 0.5537], ["Si", 0.3333, 0.9999, 0.5531], ["Si", 0.1665, 0.1674, 0.5534], ["Si", 0.3329, 0.4994, 0.553], ["Si", 0.5001, 0.8337, 0.5537], ["Si", 0.5015, 0.3343, 0.5519], ["Si", 0.6671, 0.6677, 0.5533], ["Si", 0.8338, 0.0006, 0.5542], ["Si", 0.6661, 0.1667, 0.5544], ["Si", 0.8336, 0.5002, 0.5542], ["Si", 0.9998, 0.8342, 0.5536], ["Si", 1.0, 0.3335, 0.5547], ["C", 0.1667, 0.5, 0.5395], ["C", 0.3333, 0.8333, 0.5395], ["C", 0.1667, 1.0, 0.5395], ["C", 0.3333, 0.3333, 0.5395], ["C", 0.5, 0.6667, 0.5395], ["C", 0.5, 0.1667, 0.5395], ["C", 0.6667, 0.5, 0.5395], ["C", 0.8333, 0.8333, 0.5395], ["C", 0.6667, 1.0, 0.5395], ["C", 0.8333, 0.3333, 0.5395], ["C", 0.0, 0.6667, 0.5395], ["C", 0.0, 0.1667, 0.5395], ["Si", 0.1667, 0.5, 0.4974], ["Si", 0.3333, 0.8333, 0.4974], ["Si", 0.1667, 1.0, 0.4974], ["Si", 0.3333, 0.3333, 0.4974], ["Si", 0.5, 0.6667, 0.4974], ["Si", 0.5, 0.1667, 0.4974], ["Si", 0.6667, 0.5, 0.4974], ["Si", 0.8333, 0.8333, 0.4974], ["Si", 0.6667, 1.0, 0.4974], ["Si", 0.8333, 0.3333, 0.4974], ["Si", 0.0, 0.6667, 0.4974], ["Si", 0.0, 0.1667, 0.4974], ["C", 0.1667, 0.6667, 0.4834], ["C", 0.3333, 0.0, 0.4834], ["C", 0.1667, 0.1667, 0.4834], ["C", 0.3333, 0.5, 0.4834], ["C", 0.5, 0.8333, 0.4834], ["C", 0.5, 0.3333, 0.4834], ["C", 0.6667, 0.6667, 0.4834], ["C", 0.8333, 0.0, 0.4834], ["C", 0.6667, 0.1667, 0.4834], ["C", 0.8333, 0.5, 0.4834], ["C", 0.0, 0.8333, 0.4834], ["C", 0.0, 0.3333, 0.4834], ["Si", 0.1667, 0.6667, 0.4414], ["Si", 0.3333, 0.0, 0.4414], ["Si", 0.1667, 0.1667, 0.4414], ["Si", 0.3333, 0.5, 0.4414], ["Si", 0.5, 0.8333, 0.4414], ["Si", 0.5, 0.3333, 0.4414], ["Si", 0.6667, 0.6667, 0.4414], ["Si", 0.8333, 0.0, 0.4414], ["Si", 0.6667, 0.1667, 0.4414], ["Si", 0.8333, 0.5, 0.4414], ["Si", 0.0, 0.8333, 0.4414], ["Si", 0.0, 0.3333, 0.4414], ["C", 1.0, 0.5, 0.4275], ["C", 0.1667, 0.8333, 0.4275], ["C", 0.0, 0.0, 0.4275], ["C", 0.1667, 0.3333, 0.4275], ["C", 0.3333, 0.6667, 0.4275], ["C", 0.3333, 0.1667, 0.4275], ["C", 0.5, 0.5, 0.4275], ["C", 0.6667, 0.8333, 0.4275], ["C", 0.5, 1.0, 0.4275], ["C", 0.6667, 0.3333, 0.4275], ["C", 0.8333, 0.6667, 0.4275], ["C", 0.8333, 0.1667, 0.4275], ["Si", 1.0, 0.5, 0.3854], ["Si", 0.1667, 0.8333, 0.3854], ["Si", 0.0, 0.0, 0.3854], ["Si", 0.1667, 0.3333, 0.3854], ["Si", 0.3333, 0.6667, 0.3854], ["Si", 0.3333, 0.1667, 0.3854], ["Si", 0.5, 0.5, 0.3854], ["Si", 0.6667, 0.8333, 0.3854], ["Si", 0.5, 1.0, 0.3854], ["Si", 0.6667, 0.3333, 0.3854], ["Si", 0.8333, 0.6667, 0.3854], ["Si", 0.8333, 0.1667, 0.3854], ["C", 0.1667, 0.6667, 0.3714], ["C", 0.3333, 0.0, 0.3714], ["C", 0.1667, 0.1667, 0.3714], ["C", 0.3333, 0.5, 0.3714], ["C", 0.5, 0.8333, 0.3714], ["C", 0.5, 0.3333, 0.3714], ["C", 0.6667, 0.6667, 0.3714], ["C", 0.8333, 0.0, 0.3714], ["C", 0.6667, 0.1667, 0.3714], ["C", 0.8333, 0.5, 0.3714], ["C", 0.0, 0.8333, 0.3714], ["C", 0.0, 0.3333, 0.3714], ["H", 0.1667, 0.6667, 0.3476], ["H", 0.3333, 0.0, 0.3476], ["H", 0.1667, 0.1667, 0.3476], ["H", 0.3333, 0.5, 0.3476], ["H", 0.5, 0.8333, 0.3476], ["H", 0.5, 0.3333, 0.3476], ["H", 0.6667, 0.6667, 0.3476], ["H", 0.8333, 0.0, 0.3476], ["H", 0.6667, 0.1667, 0.3476], ["H", 0.8333, 0.5, 0.3476], ["H", 0.0, 0.8333, 0.3476], ["H", 0.0, 0.3333, 0.3476], ["Si", 0.0081, 0.5006, 0.0007], ["Si", 0.1683, 0.8354, 0.9979], ["Si", 0.991, 0.998, 0.0005], ["Si", 0.168, 0.3393, 0.9989], ["Si", 0.3426, 0.6712, 0.9997], ["Si", 0.3343, 0.1696, 0.9996], ["Si", 0.5042, 0.502, 0.9993], ["Si", 0.6653, 0.8334, 0.9987], ["Si", 0.5053, 0.0078, 0.9994], ["Si", 0.6739, 0.3416, 0.0011], ["Si", 0.835, 0.6674, 0.0015], ["Si", 0.8369, 0.1729, 0.0005], ["C", 0.1727, 0.6704, 0.0126], ["C", 0.334, 0.0017, 0.0129], ["C", 0.1654, 0.1683, 0.0127], ["C", 0.3381, 0.5029, 0.0138], ["C", 0.5028, 0.8387, 0.0139], ["C", 0.5032, 0.3353, 0.0137], ["C", 0.6692, 0.6687, 0.0139], ["C", 0.8287, 0.0012, 0.0144], ["C", 0.6697, 0.1734, 0.0142], ["C", 0.841, 0.5038, 0.0144], ["C", 0.0019, 0.8345, 0.0137], ["C", 0.0034, 0.336, 0.0151], ["Si", 0.1681, 0.6677, 0.0555], ["Si", 0.3332, 0.9999, 0.0554], ["Si", 0.1663, 0.1671, 0.0553], ["Si", 0.3342, 0.5005, 0.0557], ["Si", 0.5006, 0.8344, 0.0557], ["Si", 0.5003, 0.3334, 0.0559], ["Si", 0.6669, 0.6674, 0.0559], ["Si", 0.832, 0.9999, 0.0559], ["Si", 0.6669, 0.1677, 0.056], ["Si", 0.8348, 0.5003, 0.0564], ["Si", 0.0006, 0.8337, 0.0558], ["Si", 0.0007, 0.3337, 0.0563], ["C", 0.1667, 0.5, 0.0699], ["C", 0.3333, 0.8333, 0.0699], ["C", 0.1667, 1.0, 0.0699], ["C", 0.3333, 0.3333, 0.0699], ["C", 0.5, 0.6667, 0.0699], ["C", 0.5, 0.1667, 0.0699], ["C", 0.6667, 0.5, 0.0699], ["C", 0.8333, 0.8333, 0.0699], ["C", 0.6667, 1.0, 0.0699], ["C", 0.8333, 0.3333, 0.0699], ["C", 0.0, 0.6667, 0.0699], ["C", 0.0, 0.1667, 0.0699], ["Si", 0.1667, 0.5, 0.112], ["Si", 0.3333, 0.8333, 0.112], ["Si", 0.1667, 1.0, 0.112], ["Si", 0.3333, 0.3333, 0.112], ["Si", 0.5, 0.6667, 0.112], ["Si", 0.5, 0.1667, 0.112], ["Si", 0.6667, 0.5, 0.112], ["Si", 0.8333, 0.8333, 0.112], ["Si", 0.6667, 1.0, 0.112], ["Si", 0.8333, 0.3333, 0.112], ["Si", 0.0, 0.6667, 0.112], ["Si", 0.0, 0.1667, 0.112], ["C", 0.1667, 0.6667, 0.126], ["C", 0.3333, 0.0, 0.126], ["C", 0.1667, 0.1667, 0.126], ["C", 0.3333, 0.5, 0.126], ["C", 0.5, 0.8333, 0.126], ["C", 0.5, 0.3333, 0.126], ["C", 0.6667, 0.6667, 0.126], ["C", 0.8333, 0.0, 0.126], ["C", 0.6667, 0.1667, 0.126], ["C", 0.8333, 0.5, 0.126], ["C", 0.0, 0.8333, 0.126], ["C", 0.0, 0.3333, 0.126], ["Si", 0.1667, 0.6667, 0.168], ["Si", 0.3333, 0.0, 0.168], ["Si", 0.1667, 0.1667, 0.168], ["Si", 0.3333, 0.5, 0.168], ["Si", 0.5, 0.8333, 0.168], ["Si", 0.5, 0.3333, 0.168], ["Si", 0.6667, 0.6667, 0.168], ["Si", 0.8333, 0.0, 0.168], ["Si", 0.6667, 0.1667, 0.168], ["Si", 0.8333, 0.5, 0.168], ["Si", 0.0, 0.8333, 0.168], ["Si", 0.0, 0.3333, 0.168], ["C", 1.0, 0.5, 0.1818], ["C", 0.1667, 0.8333, 0.1818], ["C", 0.0, 0.0, 0.1818], ["C", 0.1667, 0.3333, 0.1818], ["C", 0.3333, 0.6667, 0.1818], ["C", 0.3333, 0.1667, 0.1818], ["C", 0.5, 0.5, 0.1818], ["C", 0.6667, 0.8333, 0.1818], ["C", 0.5, 1.0, 0.1818], ["C", 0.6667, 0.3333, 0.1818], ["C", 0.8333, 0.6667, 0.1818], ["C", 0.8333, 0.1667, 0.1818], ["Si", 1.0, 0.5, 0.224], ["Si", 0.1667, 0.8333, 0.224], ["Si", 0.0, 0.0, 0.224], ["Si", 0.1667, 0.3333, 0.224], ["Si", 0.3333, 0.6667, 0.224], ["Si", 0.3333, 0.1667, 0.224], ["Si", 0.5, 0.5, 0.224], ["Si", 0.6667, 0.8333, 0.224], ["Si", 0.5, 1.0, 0.224], ["Si", 0.6667, 0.3333, 0.224], ["Si", 0.8333, 0.6667, 0.224], ["Si", 0.8333, 0.1667, 0.224], ["C", 0.1667, 0.6667, 0.238], ["C", 0.3333, 0.0, 0.238], ["C", 0.1667, 0.1667, 0.238], ["C", 0.3333, 0.5, 0.238], ["C", 0.5, 0.8333, 0.238], ["C", 0.5, 0.3333, 0.238], ["C", 0.6667, 0.6667, 0.238], ["C", 0.8333, 0.0, 0.238], ["C", 0.6667, 0.1667, 0.238], ["C", 0.8333, 0.5, 0.238], ["C", 0.0, 0.8333, 0.238], ["C", 0.0, 0.3333, 0.238], ["H", 0.1667, 0.6667, 0.2618], ["H", 0.3333, 0.0, 0.2618], ["H", 0.1667, 0.1667, 0.2618], ["H", 0.3333, 0.5, 0.2618], ["H", 0.5, 0.8333, 0.2618], ["H", 0.5, 0.3333, 0.2618], ["H", 0.6667, 0.6667, 0.2618], ["H", 0.8333, 0.0, 0.2618], ["H", 0.6667, 0.1667, 0.2618], ["H", 0.8333, 0.5, 0.2618], ["H", 0.0, 0.8333, 0.2618], ["H", 0.0, 0.3333, 0.2618], ["O", 0.8048, 0.5279, 0.92], ["O", 0.6551, 0.984, 0.8357], ["O", 0.4177, 0.5028, 0.7335], ["Y", 0.5467, 0.7352, 0.7404], ["B", 0.8696, 0.9641, 0.8737], ["Y", 0.3612, 0.4391, 0.9284], ["O", 0.3106, 0.856, 0.7888], ["O", 0.2316, 0.7673, 0.8847], ["Y", 0.8939, 0.4217, 0.8137], ["O", 0.0122, 0.5265, 0.6485], ["O", 0.403, 0.0111, 0.8487], ["O", 0.5463, 0.6089, 0.8967], ["B", 0.0419, 0.3973, 0.7255], ["B", 0.365, 0.2951, 0.8018], ["N", 0.2682, 0.3362, 0.7964], ["O", 0.365, 0.682, 0.9625], ["O", 0.9389, 0.9048, 0.8062], ["Y", 0.5275, 0.2439, 0.8536], ["Y", 0.1306, 0.0171, 0.9368], ["O", 0.523, 0.9441, 0.764], ["O", 0.0054, 0.1344, 0.7615], ["O", 0.6062, 0.1043, 0.9011], ["O", 0.1395, 0.6276, 0.8107], ["N", 0.6413, 0.8188, 0.9606], ["Y", 0.2248, 0.2791, 0.7417], ["O", 0.1199, 0.8441, 0.8146], ["O", 0.801, 0.8257, 0.8632], ["B", 0.0874, 0.4221, 0.9482], ["B", 0.1865, 0.7668, 0.8048], ["B", 0.7324, 0.1256, 0.828], ["O", 0.498, 0.4761, 0.6428], ["O", 0.03, 0.025, 0.647], ["O", 0.8098, 0.0185, 0.7102], ["Y", 0.4754, 0.8952, 0.8754], ["N", 0.1651, 0.363, 0.9616], ["O", 0.8409, 0.1881, 0.965], ["Y", 0.3723, 0.5064, 0.6801], ["Y", 0.5966, 0.4617, 0.7461], ["B", 0.3107, 0.2014, 0.8914], ["N", 0.5867, 0.1105, 0.7158], ["O", 0.6934, 0.3736, 0.9632], ["O", 0.9593, 0.9754, 0.9652], ["Y", 0.0846, 0.6728, 0.922], ["Y", 0.7719, 0.1042, 0.7533], ["B", 0.1199, 0.8085, 0.7198], ["N", 0.9454, 0.3801, 0.7466], ["O", 0.7141, 0.4628, 0.8329], ["O", 0.3766, 0.2071, 0.6419], ["O", 0.825, 0.6413, 0.9644], ["O", 0.0898, 0.4439, 0.9174], ["N", 0.1363, 0.3975, 0.7068], ["O", 0.469, 0.9758, 0.647], ["O", 0.8849, 0.6553, 0.8063], ["Y", 0.031, 0.1583, 0.8094], ["Y", 0.9976, 0.1771, 0.6774], ["O", 0.0958, 0.8567, 0.7458], ["O", 0.2763, 0.1806, 0.8604], ["Y", 0.6878, 0.8105, 0.8166], ["O", 0.0358, 0.6849, 0.7042], ["O", 0.7355, 0.238, 0.843], ["O", 0.7645, 0.4133, 0.7716], ["O", 0.461, 0.3454, 0.6862], ["Y", 0.5128, 0.1884, 0.9319], ["Y", 0.7732, 0.7383, 0.915], ["O", 0.4417, 0.7228, 0.7906], ["B", 0.4962, 0.346, 0.6562], ["Y", 0.9139, 0.9109, 0.7386], ["Y", 0.0871, 0.3005, 0.88], ["B", 0.6571, 0.251, 0.7138], ["O", 0.6343, 0.5871, 0.7983], ["O", 0.8221, 0.1702, 0.8024], ["O", 0.1827, 0.3353, 0.6478], ["O", 0.1592, 0.8337, 0.9612], ["Y", 0.2238, 0.0474, 0.6724], ["Y", 0.2329, 0.7232, 0.6735], ["Y", 0.2867, 0.5343, 0.8226], ["O", 0.5225, 0.0302, 0.9633], ["O", 0.3066, 0.0661, 0.9041], ["O", 0.2571, 0.9039, 0.7062], ["B", 0.9751, 0.8023, 0.8082], ["O", 0.1696, 0.8491, 0.6455], ["O", 0.832, 0.6807, 0.6457], ["O", 0.7218, 0.6876, 0.7297], ["O", 0.0134, 0.8265, 0.9062], ["O", 0.49, 0.6942, 0.8507], ["O", 0.3149, 0.4819, 0.8728], ["O", 0.2017, 0.222, 0.9086], ["O", 0.8537, 0.9844, 0.9038], ["B", 0.4298, 0.8392, 0.7828], ["O", 0.4553, 0.2548, 0.8073], ["O", 0.6398, 0.3539, 0.6473], ["O", 0.5101, 0.4964, 0.9633], ["O", 0.3995, 0.2332, 0.7475], ["O", 0.4591, 0.3181, 0.8985], ["B", 0.499, 0.7702, 0.9481], ["O", 0.0645, 0.3666, 0.8343], ["Y", 0.8446, 0.5384, 0.6746], ["B", 0.7741, 0.5097, 0.9491], ["B", 0.4581, 0.5964, 0.874], ["O", 0.0225, 0.4968, 0.9632], ["O", 0.9573, 0.0847, 0.8569], ["B", 0.7318, 0.5626, 0.8126], ["Y", 0.6226, 0.9616, 0.677], ["O", 0.8186, 0.1546, 0.6487], ["O", 0.736, 0.8928, 0.7691], ["O", 0.4955, 0.8139, 0.9199], ["O", 0.3333, 0.6408, 0.6446], ["O", 0.4419, 0.7486, 0.6992], ["O", 0.1146, 0.0963, 0.7072], ["B", 0.8258, 0.4049, 0.7457], ["Y", 0.3788, 0.0291, 0.7466], ["N", 0.7448, 0.3967, 0.7177], ["Y", 0.1865, 0.9292, 0.8652], ["Y", 0.7123, 0.0292, 0.9339], ["O", 0.3347, 0.1707, 0.9631], ["O", 0.6601, 0.8331, 0.6462]]}, "structure_after_r2scan": {"lattice_angstrom": [[9.228, 5.328, 0.0], [-9.228, 5.328, 0.0], [0.0, 0.0, 44.97]], "sites_fractional": [["Si", 0.0014, 0.5016, 0.6113], ["Si", 0.1659, 0.8327, 0.6089], ["Si", 0.0051, 0.0015, 0.6099], ["Si", 0.1696, 0.3329, 0.6111], ["Si", 0.3359, 0.6623, 0.6087], ["Si", 0.3405, 0.1736, 0.6065], ["Si", 0.5017, 0.4988, 0.6066], ["Si", 0.6663, 0.8309, 0.6102], ["Si", 0.4944, 0.9952, 0.611], ["Si", 0.6639, 0.3345, 0.6089], ["Si", 0.8329, 0.67, 0.6098], ["Si", 0.8288, 0.162, 0.6118], ["C", 0.168, 0.666, 0.5961], ["C", 0.3325, 0.0007, 0.5956], ["C", 0.1697, 0.1687, 0.5954], ["C", 0.3333, 0.4968, 0.5948], ["C", 0.4998, 0.8326, 0.5956], ["C", 0.5036, 0.3353, 0.5927], ["C", 0.6668, 0.6667, 0.5949], ["C", 0.8354, 0.9998, 0.5966], ["C", 0.664, 0.1654, 0.5973], ["C", 0.8343, 0.5003, 0.5966], ["C", 0.0007, 0.8339, 0.5955], ["C", 0.9994, 0.3321, 0.5981], ["Si", 0.1666, 0.6663, 0.5537], ["Si", 0.3331, 0.9998, 0.5534], ["Si", 0.1668, 0.1671, 0.5534], ["Si", 0.3329, 0.4991, 0.5531], ["Si", 0.5, 0.8333, 0.5538], ["Si", 0.5008, 0.3336, 0.552], ["Si", 0.6668, 0.667, 0.5533], ["Si", 0.8338, 1.0, 0.5542], ["Si", 0.6662, 0.1662, 0.5542], ["Si", 0.8336, 0.4998, 0.554], ["Si", 0.9999, 0.8335, 0.5535], ["Si", 0.9997, 0.3329, 0.5546], ["C", 0.1667, 0.5, 0.5395], ["C", 0.3333, 0.8333, 0.5395], ["C", 0.1667, 1.0, 0.5395], ["C", 0.3333, 0.3333, 0.5395], ["C", 0.5, 0.6667, 0.5395], ["C", 0.5, 0.1667, 0.5395], ["C", 0.6667, 0.5, 0.5395], ["C", 0.8333, 0.8333, 0.5395], ["C", 0.6667, 1.0, 0.5395], ["C", 0.8333, 0.3333, 0.5395], ["C", 0.0, 0.6667, 0.5395], ["C", 0.0, 0.1667, 0.5395], ["Si", 0.1667, 0.5, 0.4974], ["Si", 0.3333, 0.8333, 0.4974], ["Si", 0.1667, 1.0, 0.4974], ["Si", 0.3333, 0.3333, 0.4974], ["Si", 0.5, 0.6667, 0.4974], ["Si", 0.5, 0.1667, 0.4974], ["Si", 0.6667, 0.5, 0.4974], ["Si", 0.8333, 0.8333, 0.4974], ["Si", 0.6667, 1.0, 0.4974], ["Si", 0.8333, 0.3333, 0.4974], ["Si", 0.0, 0.6667, 0.4974], ["Si", 0.0, 0.1667, 0.4974], ["C", 0.1667, 0.6667, 0.4834], ["C", 0.3333, 0.0, 0.4834], ["C", 0.1667, 0.1667, 0.4834], ["C", 0.3333, 0.5, 0.4834], ["C", 0.5, 0.8333, 0.4834], ["C", 0.5, 0.3333, 0.4834], ["C", 0.6667, 0.6667, 0.4834], ["C", 0.8333, 0.0, 0.4834], ["C", 0.6667, 0.1667, 0.4834], ["C", 0.8333, 0.5, 0.4834], ["C", 0.0, 0.8333, 0.4834], ["C", 0.0, 0.3333, 0.4834], ["Si", 0.1667, 0.6667, 0.4414], ["Si", 0.3333, 0.0, 0.4414], ["Si", 0.1667, 0.1667, 0.4414], ["Si", 0.3333, 0.5, 0.4414], ["Si", 0.5, 0.8333, 0.4414], ["Si", 0.5, 0.3333, 0.4414], ["Si", 0.6667, 0.6667, 0.4414], ["Si", 0.8333, 0.0, 0.4414], ["Si", 0.6667, 0.1667, 0.4414], ["Si", 0.8333, 0.5, 0.4414], ["Si", 0.0, 0.8333, 0.4414], ["Si", 0.0, 0.3333, 0.4414], ["C", 1.0, 0.5, 0.4275], ["C", 0.1667, 0.8333, 0.4275], ["C", 0.0, 0.0, 0.4275], ["C", 0.1667, 0.3333, 0.4275], ["C", 0.3333, 0.6667, 0.4275], ["C", 0.3333, 0.1667, 0.4275], ["C", 0.5, 0.5, 0.4275], ["C", 0.6667, 0.8333, 0.4275], ["C", 0.5, 1.0, 0.4275], ["C", 0.6667, 0.3333, 0.4275], ["C", 0.8333, 0.6667, 0.4275], ["C", 0.8333, 0.1667, 0.4275], ["Si", 1.0, 0.5, 0.3854], ["Si", 0.1667, 0.8333, 0.3854], ["Si", 0.0, 0.0, 0.3854], ["Si", 0.1667, 0.3333, 0.3854], ["Si", 0.3333, 0.6667, 0.3854], ["Si", 0.3333, 0.1667, 0.3854], ["Si", 0.5, 0.5, 0.3854], ["Si", 0.6667, 0.8333, 0.3854], ["Si", 0.5, 1.0, 0.3854], ["Si", 0.6667, 0.3333, 0.3854], ["Si", 0.8333, 0.6667, 0.3854], ["Si", 0.8333, 0.1667, 0.3854], ["C", 0.1667, 0.6667, 0.3714], ["C", 0.3333, 0.0, 0.3714], ["C", 0.1667, 0.1667, 0.3714], ["C", 0.3333, 0.5, 0.3714], ["C", 0.5, 0.8333, 0.3714], ["C", 0.5, 0.3333, 0.3714], ["C", 0.6667, 0.6667, 0.3714], ["C", 0.8333, 0.0, 0.3714], ["C", 0.6667, 0.1667, 0.3714], ["C", 0.8333, 0.5, 0.3714], ["C", 0.0, 0.8333, 0.3714], ["C", 0.0, 0.3333, 0.3714], ["H", 0.1667, 0.6667, 0.3476], ["H", 0.3333, 0.0, 0.3476], ["H", 0.1667, 0.1667, 0.3476], ["H", 0.3333, 0.5, 0.3476], ["H", 0.5, 0.8333, 0.3476], ["H", 0.5, 0.3333, 0.3476], ["H", 0.6667, 0.6667, 0.3476], ["H", 0.8333, 0.0, 0.3476], ["H", 0.6667, 0.1667, 0.3476], ["H", 0.8333, 0.5, 0.3476], ["H", 0.0, 0.8333, 0.3476], ["H", 0.0, 0.3333, 0.3476], ["Si", 0.0033, 0.4969, 0.001], ["Si", 0.1637, 0.831, 0.998], ["Si", 0.9884, 0.9958, 0.0007], ["Si", 0.1638, 0.3362, 0.9987], ["Si", 0.3387, 0.6687, 0.9998], ["Si", 0.3296, 0.167, 0.9989], ["Si", 0.501, 0.4993, 0.9992], ["Si", 0.6631, 0.8303, 0.9991], ["Si", 0.5015, 0.004, 0.9993], ["Si", 0.6684, 0.3361, 0.0015], ["Si", 0.8313, 0.663, 0.0014], ["Si", 0.8335, 0.1695, 0.0005], ["C", 0.1688, 0.6672, 0.0126], ["C", 0.3306, 0.9993, 0.0123], ["C", 0.1626, 0.1661, 0.0125], ["C", 0.3348, 0.5003, 0.0134], ["C", 0.5, 0.8361, 0.0139], ["C", 0.4987, 0.3319, 0.0135], ["C", 0.6666, 0.6656, 0.0138], ["C", 0.8266, 0.999, 0.0145], ["C", 0.6662, 0.1694, 0.0142], ["C", 0.8367, 0.4998, 0.0144], ["C", 0.9983, 0.8312, 0.0135], ["C", 0.9999, 0.3329, 0.0151], ["Si", 0.1675, 0.6671, 0.0555], ["Si", 0.3325, 0.9996, 0.0552], ["Si", 0.1659, 0.1669, 0.0552], ["Si", 0.3337, 0.5, 0.0555], ["Si", 0.5002, 0.8341, 0.0557], ["Si", 0.4992, 0.3326, 0.0558], ["Si", 0.6665, 0.6668, 0.0559], ["Si", 0.8315, 0.9996, 0.056], ["Si", 0.6664, 0.1669, 0.056], ["Si", 0.8342, 0.4996, 0.0564], ["Si", 0.9999, 0.8329, 0.0557], ["Si", 0.0001, 0.333, 0.0563], ["C", 0.1667, 0.5, 0.0699], ["C", 0.3333, 0.8333, 0.0699], ["C", 0.1667, 1.0, 0.0699], ["C", 0.3333, 0.3333, 0.0699], ["C", 0.5, 0.6667, 0.0699], ["C", 0.5, 0.1667, 0.0699], ["C", 0.6667, 0.5, 0.0699], ["C", 0.8333, 0.8333, 0.0699], ["C", 0.6667, 1.0, 0.0699], ["C", 0.8333, 0.3333, 0.0699], ["C", 0.0, 0.6667, 0.0699], ["C", 0.0, 0.1667, 0.0699], ["Si", 0.1667, 0.5, 0.112], ["Si", 0.3333, 0.8333, 0.112], ["Si", 0.1667, 1.0, 0.112], ["Si", 0.3333, 0.3333, 0.112], ["Si", 0.5, 0.6667, 0.112], ["Si", 0.5, 0.1667, 0.112], ["Si", 0.6667, 0.5, 0.112], ["Si", 0.8333, 0.8333, 0.112], ["Si", 0.6667, 1.0, 0.112], ["Si", 0.8333, 0.3333, 0.112], ["Si", 0.0, 0.6667, 0.112], ["Si", 0.0, 0.1667, 0.112], ["C", 0.1667, 0.6667, 0.126], ["C", 0.3333, 0.0, 0.126], ["C", 0.1667, 0.1667, 0.126], ["C", 0.3333, 0.5, 0.126], ["C", 0.5, 0.8333, 0.126], ["C", 0.5, 0.3333, 0.126], ["C", 0.6667, 0.6667, 0.126], ["C", 0.8333, 0.0, 0.126], ["C", 0.6667, 0.1667, 0.126], ["C", 0.8333, 0.5, 0.126], ["C", 0.0, 0.8333, 0.126], ["C", 0.0, 0.3333, 0.126], ["Si", 0.1667, 0.6667, 0.168], ["Si", 0.3333, 0.0, 0.168], ["Si", 0.1667, 0.1667, 0.168], ["Si", 0.3333, 0.5, 0.168], ["Si", 0.5, 0.8333, 0.168], ["Si", 0.5, 0.3333, 0.168], ["Si", 0.6667, 0.6667, 0.168], ["Si", 0.8333, 0.0, 0.168], ["Si", 0.6667, 0.1667, 0.168], ["Si", 0.8333, 0.5, 0.168], ["Si", 0.0, 0.8333, 0.168], ["Si", 0.0, 0.3333, 0.168], ["C", 1.0, 0.5, 0.1818], ["C", 0.1667, 0.8333, 0.1818], ["C", 0.0, 0.0, 0.1818], ["C", 0.1667, 0.3333, 0.1818], ["C", 0.3333, 0.6667, 0.1818], ["C", 0.3333, 0.1667, 0.1818], ["C", 0.5, 0.5, 0.1818], ["C", 0.6667, 0.8333, 0.1818], ["C", 0.5, 1.0, 0.1818], ["C", 0.6667, 0.3333, 0.1818], ["C", 0.8333, 0.6667, 0.1818], ["C", 0.8333, 0.1667, 0.1818], ["Si", 1.0, 0.5, 0.224], ["Si", 0.1667, 0.8333, 0.224], ["Si", 0.0, 0.0, 0.224], ["Si", 0.1667, 0.3333, 0.224], ["Si", 0.3333, 0.6667, 0.224], ["Si", 0.3333, 0.1667, 0.224], ["Si", 0.5, 0.5, 0.224], ["Si", 0.6667, 0.8333, 0.224], ["Si", 0.5, 1.0, 0.224], ["Si", 0.6667, 0.3333, 0.224], ["Si", 0.8333, 0.6667, 0.224], ["Si", 0.8333, 0.1667, 0.224], ["C", 0.1667, 0.6667, 0.238], ["C", 0.3333, 0.0, 0.238], ["C", 0.1667, 0.1667, 0.238], ["C", 0.3333, 0.5, 0.238], ["C", 0.5, 0.8333, 0.238], ["C", 0.5, 0.3333, 0.238], ["C", 0.6667, 0.6667, 0.238], ["C", 0.8333, 0.0, 0.238], ["C", 0.6667, 0.1667, 0.238], ["C", 0.8333, 0.5, 0.238], ["C", 0.0, 0.8333, 0.238], ["C", 0.0, 0.3333, 0.238], ["H", 0.1667, 0.6667, 0.2618], ["H", 0.3333, 0.0, 0.2618], ["H", 0.1667, 0.1667, 0.2618], ["H", 0.3333, 0.5, 0.2618], ["H", 0.5, 0.8333, 0.2618], ["H", 0.5, 0.3333, 0.2618], ["H", 0.6667, 0.6667, 0.2618], ["H", 0.8333, 0.0, 0.2618], ["H", 0.6667, 0.1667, 0.2618], ["H", 0.8333, 0.5, 0.2618], ["H", 0.0, 0.8333, 0.2618], ["H", 0.0, 0.3333, 0.2618], ["O", 0.772, 0.5091, 0.9198], ["O", 0.6257, 0.9497, 0.835], ["O", 0.3992, 0.4701, 0.7319], ["Y", 0.5306, 0.6984, 0.7416], ["B", 0.847, 0.9438, 0.8754], ["Y", 0.3474, 0.403, 0.9297], ["O", 0.2917, 0.8188, 0.7887], ["O", 0.2103, 0.7393, 0.8864], ["Y", 0.8738, 0.3851, 0.8107], ["O", 0.0048, 0.5177, 0.6484], ["O", 0.3784, 0.9736, 0.848], ["O", 0.5168, 0.5783, 0.8982], ["B", 0.029, 0.3735, 0.7281], ["B", 0.347, 0.2535, 0.8006], ["N", 0.2532, 0.2996, 0.7957], ["O", 0.3608, 0.681, 0.9626], ["O", 0.9192, 0.8673, 0.8115], ["Y", 0.508, 0.2055, 0.8531], ["Y", 0.1138, 0.9952, 0.9362], ["O", 0.51, 0.9115, 0.7654], ["O", 0.9888, 0.0953, 0.7619], ["O", 0.59, 0.0879, 0.8993], ["O", 0.1197, 0.5886, 0.8097], ["N", 0.6383, 0.8137, 0.9608], ["Y", 0.205, 0.2483, 0.7421], ["O", 0.0984, 0.8029, 0.8148], ["O", 0.7666, 0.8029, 0.8667], ["B", 0.0679, 0.404, 0.948], ["B", 0.1665, 0.7281, 0.8045], ["B", 0.7117, 0.0898, 0.8273], ["O", 0.4961, 0.4707, 0.6431], ["O", 0.0331, 0.0172, 0.6464], ["O", 0.8007, 0.9952, 0.7095], ["Y", 0.4547, 0.8661, 0.8759], ["N", 0.1559, 0.355, 0.961], ["O", 0.8355, 0.1819, 0.9648], ["Y", 0.363, 0.4918, 0.6799], ["Y", 0.5739, 0.4155, 0.7355], ["B", 0.29, 0.1716, 0.8898], ["N", 0.5745, 0.0784, 0.7174], ["O", 0.6804, 0.3609, 0.9636], ["O", 0.9556, 0.9739, 0.9655], ["Y", 0.0614, 0.6528, 0.9234], ["Y", 0.7583, 0.0674, 0.7537], ["B", 0.1109, 0.792, 0.7208], ["N", 0.9364, 0.3559, 0.7507], ["O", 0.6923, 0.4208, 0.8315], ["O", 0.3746, 0.2044, 0.6436], ["O", 0.8182, 0.6311, 0.9642], ["O", 0.051, 0.4121, 0.9173], ["N", 0.1186, 0.3747, 0.7079], ["O", 0.4762, 0.9809, 0.6471], ["O", 0.8606, 0.6177, 0.8054], ["Y", 0.0167, 0.123, 0.8104], ["Y", 0.9894, 0.1599, 0.6766], ["O", 0.0899, 0.8419, 0.7468], ["O", 0.2544, 0.1446, 0.8588], ["Y", 0.6694, 0.7803, 0.8185], ["O", 0.0185, 0.671, 0.7052], ["O", 0.7183, 0.2053, 0.8412], ["O", 0.7341, 0.3764, 0.7685], ["O", 0.486, 0.3535, 0.6869], ["Y", 0.5002, 0.1733, 0.9311], ["Y", 0.7444, 0.7195, 0.9169], ["O", 0.4241, 0.6871, 0.7906], ["B", 0.5026, 0.3438, 0.656], ["Y", 0.8971, 0.8783, 0.7358], ["Y", 0.058, 0.2723, 0.8811], ["B", 0.6563, 0.2168, 0.7124], ["O", 0.6088, 0.5598, 0.8033], ["O", 0.8038, 0.1292, 0.8021], ["O", 0.1768, 0.3299, 0.6479], ["O", 0.1497, 0.824, 0.9611], ["Y", 0.2214, 0.0291, 0.6722], ["Y", 0.2113, 0.6949, 0.6745], ["Y", 0.2704, 0.4965, 0.8225], ["O", 0.517, 0.0233, 0.963], ["O", 0.2897, 0.0398, 0.9036], ["O", 0.2485, 0.8801, 0.707], ["B", 0.953, 0.7628, 0.8096], ["O", 0.169, 0.8347, 0.6458], ["O", 0.832, 0.6756, 0.6456], ["O", 0.7045, 0.6538, 0.7262], ["O", 0.9909, 0.8036, 0.9062], ["O", 0.4641, 0.6627, 0.8517], ["O", 0.2874, 0.4507, 0.8735], ["O", 0.1813, 0.1933, 0.9066], ["O", 0.8474, 0.9765, 0.9053], ["B", 0.4133, 0.8047, 0.7835], ["O", 0.4293, 0.2014, 0.8051], ["O", 0.6398, 0.3485, 0.6461], ["O", 0.507, 0.4944, 0.963], ["O", 0.3783, 0.1991, 0.7441], ["O", 0.4389, 0.2893, 0.8961], ["B", 0.4952, 0.7619, 0.9485], ["O", 0.0469, 0.3313, 0.8334], ["Y", 0.8333, 0.5268, 0.6743], ["B", 0.7546, 0.4959, 0.9494], ["B", 0.4298, 0.5655, 0.8752], ["O", 0.0133, 0.488, 0.9635], ["O", 0.9294, 0.0571, 0.8567], ["B", 0.7073, 0.527, 0.8134], ["Y", 0.6081, 0.9369, 0.6772], ["O", 0.8158, 0.1459, 0.6484], ["O", 0.7251, 0.8545, 0.7682], ["O", 0.497, 0.8025, 0.9196], ["O", 0.3314, 0.6395, 0.6449], ["O", 0.4292, 0.7213, 0.7002], ["O", 0.1058, 0.0756, 0.7059], ["B", 0.8132, 0.3735, 0.7452], ["Y", 0.3664, 0.0009, 0.7488], ["N", 0.7503, 0.3617, 0.7148], ["Y", 0.1647, 0.8978, 0.8654], ["Y", 0.7045, 0.0231, 0.934], ["O", 0.3259, 0.1706, 0.9617], ["O", 0.6596, 0.8244, 0.6458]]}, "definitions": "The barrier for holes is the channel's valence edge less the insulator's, and that for electrons is the insulator's conduction edge less the channel's. By our own rule, the glass's valence edge passes over one filled level for every 20 anions, which in oxides usually puts it 0.2 to 0.7 eV under the highest, and with nitrogen can put it further. Its conduction edge passes over up to as many empty levels that are spread over fewer than ten atoms.", "run_times": ["r²SCAN and HSE06 on the channel's crystal (8 atoms): 8 s on 16 vCPUs (Intel Xeon).", "melt, quench and vibrations of the glass with PET-MAD, 6 runs (109 atoms): 1,598 to 2,166 s each on 4 vCPUs (AMD EPYC).", "r²SCAN relaxation of the glass in the DFT code, 6 runs (109 atoms): 165 to 963 s each on 16 vCPUs (AMD EPYC, Intel Xeon).", "levels of the glass in the DFT code, once with HSE06 and twice with dielectric-dependent PBE0, 6 runs (109 atoms): 217 to 630 s each on 16 vCPUs (AMD EPYC, Intel Xeon).", "melt and quench of the insulator on the channel with PET-MAD, 10 runs (284 atoms): 657 to 2,037 s each on 16 vCPUs (AMD EPYC, Intel Xeon).", "r²SCAN relaxation of the stack in the DFT code, 10 runs (380 atoms): 227 to 508 s each on 16 vCPUs (AMD EPYC, Intel Xeon)."]}